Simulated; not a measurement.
{"formula": "C10H13BrN2O4", "space_group": "P2_1", "property": "orbital make-up of the electronic states", "method": {"name": "r²SCAN+rVV10, with Löwdin's projections of the states", "program": "our DFT code", "known_error": "In our tests on 61 crystals, our DFT code and VASP agreed within 0.05 eV on a centre and 1 point on a share nine times in ten, but another choice of orbitals often changes a share by 10 to 60% of itself, and typically moves a centre by 0.1 eV, or by 0.3 for an early metal's d and 0.7 for a metal's p."}, "notes": ["Our DFT code projects the states on free atoms' orbitals, made orthogonal by Löwdin's method, and our own script averages over energy, so counts and shares are approximate.", "A shell's centre is the mean energy of the middle 80% of its filled states, over all its element's atoms, and its marks are the means around their 10% and 90% points. Its count includes its share of the bonds, so a formally empty shell has one too.", "What a shell has below the lowest energy that is counted, as in the 2s bands of N, O and F, is left out, so its count can be short.", "Energies are from the valence-band top, and states are counted down to −12 eV. A shell may have gaps between its marks, so its centre is a mean and needn't be a level. Weight in a distant band can pull a mark far out, and the centre too.", "The shares of the highest filled and the lowest empty state are means over any states that are degenerate with them. Those within 0.3 eV can differ, since a flatter band nearby can outweigh that state.", "The rest of the states lies in shells that aren't named, such as most elements' outer s, or in no orbital, as between the atoms.", "These states are calculated without spin–orbit coupling, which would split Br 4p.", "The remaining notes are on the crystal's structure and ground state.", "In a crystal of molecules, the gap in r²SCAN+rVV10 was typically 35 to 45% narrower than by G₀W₀ in our tests."], "structure": {"cell": {"a": 4.772, "b": 8.355, "c": 15.14, "beta": 97.56}, "sites": [["C", "2a", 0.0147, 0, 0.2912], ["C", "2a", 0.0127, 0.5936, 0.5592], ["C", "2a", 0.0668, 0.5911, 0.8688], ["C", "2a", 0.1024, 0.1038, 0.3617], ["C", "2a", 0.0988, 0.7678, 0.8495], ["C", "2a", 0.1379, 0.0115, 0.2054], ["C", "2a", 0.1916, 0.3847, 0.6992], ["C", "2a", 0.2182, 0.4784, 0.5519], ["C", "2a", 0.3107, 0.3733, 0.6209], ["C", "2a", 0.3231, 0.9514, 0.7644], ["H", "2a", 0.052, 0.172, 0.4965], ["H", "2a", 0.1211, 0.5928, 0.0065], ["H", "2a", 0.1304, 0.9621, 0.0373], ["H", "2a", 0.1829, 0.8914, 0.1821], ["H", "2a", 0.1204, 0.994, 0.7311], ["H", "2a", 0.1961, 0.1576, 0.0358], ["H", "2a", 0.2643, 0.1924, 0.3547], ["H", "2a", 0.2601, 0.3046, 0.7543], ["H", "2a", 0.271, 0.5308, 0.8747], ["H", "2a", 0.3364, 0.0785, 0.2147], ["H", "2a", 0.3981, 0.0274, 0.821], ["H", "2a", 0.4713, 0.285, 0.6125], ["H", "2a", 0.4769, 0.9446, 0.7177], ["O", "2a", 0.0456, 0.3716, 0.1238], ["O", "2a", 0.2471, 0.5556, 0.407], ["O", "2a", 0.2918, 0.7889, 0.7951], ["O", "2a", 0.4744, 0.8668, 0.5363], ["N", "2a", 0.0418, 0.0735, 0.0446], ["N", "2a", 0.3385, 0.4664, 0.4687], ["Br", "2a", 0.4974, 0.7677, 0.0533]], "relaxed_in": "r²SCAN+rVV10", "starting_structure": "a measured one from the Crystallography Open Database"}, "values": {"filled_shells": {"C 2p": {"electrons_per_atom": 2.7, "centre_eV": -4.94, "lower_mark_eV": -9.2, "upper_mark_eV": -1.3}, "H 1s": {"electrons_per_atom": 0.6, "centre_eV": -5.66, "lower_mark_eV": -9.5, "upper_mark_eV": -2.8}, "O 2p": {"electrons_per_atom": 4.4, "centre_eV": -3.69, "lower_mark_eV": -8.1, "upper_mark_eV": -1.3}, "N 2p": {"electrons_per_atom": 2.8, "centre_eV": -7.72, "lower_mark_eV": -9.0, "upper_mark_eV": -5.1}, "Br 4p": {"electrons_per_atom": 5.7, "centre_eV": -0.37, "lower_mark_eV": -1.0, "upper_mark_eV": -0.1}}, "shares_within_0.3_eV_of_the_valence_band_top_percent": {"Br 4p": 88, "O 2p": 4, "C 2p": 4, "N 2p": 2, "H 1s": 1, "the rest": 1}, "shares_within_0.3_eV_of_the_conduction_band_bottom_percent": {"O 2p": 41, "C 2p": 29, "N 2p": 26, "H 1s": 1, "the rest": 3}, "shares_of_the_highest_filled_state_percent": {"Br 4p": 90, "O 2p": 4, "C 2p": 3, "N 2p": 2, "H 1s": 1, "the rest": 1}, "shares_of_the_lowest_empty_state_percent": {"O 2p": 39, "C 2p": 34, "N 2p": 23, "H 1s": 1, "the rest": 3}}, "ground_state": {"method": "r²SCAN+rVV10", "program": "our DFT code", "energy_above_hull_meV_per_atom": 299, "magnetic_order": "none"}, "notes_on_the_results": {"notes": ["The remaining notes are on the crystal's structure and ground state.", "Its volume ends 7% smaller than in the measured structure from which it began. The calculation leaves out thermal and zero-point expansion."]}, "run_times": {"this_property": ["Our DFT code, r²SCAN+rVV10 single point with density of states (60 atoms, 54 k-points, 336-point k-mesh for the density of states): 3.5 min on 16 vCPUs (AMD EPYC)."]}}